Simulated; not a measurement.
{"series": "The ions of MoCpX2, in the gas", "what_changes": "the ligand X", "about": "These values are gathered from the members' own records, and the series may have further members that aren't given here. A pair of members is compared in the methods that have both. The methods disagree on it if two put it in opposite orders, each by more than any stated margin, and it's otherwise too close to tell if one is within that margin. Signs are counted likewise. A percentage is null where the mean size is within the margin. Agreement between methods doesn't show that they're right.", "quantities": [{"quantity": "the vertical ionisation energy, in eV", "methods_and_checks": ["Single points in PySCF, in a triple-zeta basis with diffuse functions (quadruple zeta for CCSD(T)), on ωB97X-D3(BJ) structures, with a shared spin–orbit shift and, unless the value is vertical, zero-point energy. A member may never have been made. The check that follows covers only the members that are marked as within it. On 24 measured vertical ionisation energies of transition metals' compounds (d⁰ and d¹⁰ halides and oxides, metallocenes and two carbonyls), ωB97M-V is off by a mean of 0.22 eV (2.3%), which passes the limit of 5% that was set beforehand, as do its trends."], "members": [{"member": "MoCpH2 (X = H)", "ωB97M-V": 7.81, "PBE0-D3(BJ)": 7.79, "r²SCAN-D4": 7.76, "B2GP-PLYP-D3(BJ)": 7.73, "CCSD(T)": 7.81}, {"member": "MoCpMe2 (X = Me)", "note": "The doublet of MoCpMe2 lies too close to its quartet to be sure of its spin. ", "ωB97M-V": 6.97, "PBE0-D3(BJ)": 6.9, "r²SCAN-D4": 6.77, "B2GP-PLYP-D3(BJ)": 6.85, "CCSD(T)": 6.98}, {"member": "MoCpF2 (X = F)", "note": "The methods disagree on the spin of MoCpF2: the doublet is lower in ωB97M-V, by up to 0.04 eV. The relaxed MoCpF2 is taken as the quartet in every method. ", "ωB97M-V": 7.75, "PBE0-D3(BJ)": 7.72, "r²SCAN-D4": 7.54, "B2GP-PLYP-D3(BJ)": 7.63, "CCSD(T)": 7.73}, {"member": "MoCpCl2 (X = Cl)", "ωB97M-V": 7.68, "PBE0-D3(BJ)": 7.56, "r²SCAN-D4": 7.39, "B2GP-PLYP-D3(BJ)": 7.44, "CCSD(T)": 7.57}, {"member": "MoCpBr2 (X = Br)", "ωB97M-V": 7.6, "PBE0-D3(BJ)": 7.42, "r²SCAN-D4": 7.25, "B2GP-PLYP-D3(BJ)": 7.28, "CCSD(T)": 7.44}, {"member": "MoCp(NH2)2 (X = NH2, amido)", "note": "In the reference determinant of CCSD(T), MoCp(NH2)2⁺ at the neutral's structure is a mixture of spins (⟨S²⟩ is 2.27, against 2.00 for a pure triplet), which makes CCSD(T) and B2GP-PLYP-D3(BJ) less sure. The doublet of MoCp(NH2)2 lies too close to its quartet to be sure of its spin. Its own record has more doubts.", "ωB97M-V": 6.34, "PBE0-D3(BJ)": 6.22, "r²SCAN-D4": 6.1, "B2GP-PLYP-D3(BJ)": 6.27, "CCSD(T)": 6.16}, {"member": "MoCp(OH)2 (X = OH, hydroxo)", "note": "The methods disagree on the spin of MoCp(OH)2: the quartet is lower in PBE0-D3(BJ) and r²SCAN-D4, by up to 0.10 eV. The relaxed MoCp(OH)2 is taken as the doublet in every method.", "ωB97M-V": 6.5, "PBE0-D3(BJ)": 6.28, "r²SCAN-D4": 6.19, "B2GP-PLYP-D3(BJ)": 6.32, "CCSD(T)": 6.45}, {"member": "MoCp(OMe)2 (X = OMe, methoxo)", "note": "In ωB97M-V, MoCp(OMe)2⁺ at the neutral's structure is a mixture of spins (⟨S²⟩ is 0.44, against 0.00 for a pure singlet), and no energy is corrected for that.", "ωB97M-V": 6.17, "PBE0-D3(BJ)": 6.04, "r²SCAN-D4": 5.91, "B2GP-PLYP-D3(BJ)": 5.98}], "agreement": {"margin": 0.05, "all methods": {"on_each_member's_sign": {"agree": 8, "disagree": 0}, "on_each_pair's_order": {"agree": 27, "disagree": 0, "too_close_to_tell": 1}}, "PBE0-D3(BJ) against ωB97M-V": {"on_each_member's_sign": {"agree": 8, "disagree": 0}, "on_each_pair's_order": {"agree": 28, "disagree": 0}, "mean_difference": -0.111, "mean_absolute_difference_as_percent_of_the_mean_size": 1.6, "mean_absolute_difference_in_changes_between_members_as_percent_of_their_mean_size": 10.3}, "r²SCAN-D4 against ωB97M-V": {"on_each_member's_sign": {"agree": 8, "disagree": 0}, "on_each_pair's_order": {"agree": 28, "disagree": 0}, "mean_difference": -0.239, "mean_absolute_difference_as_percent_of_the_mean_size": 3.4, "mean_absolute_difference_in_changes_between_members_as_percent_of_their_mean_size": 12.8}, "B2GP-PLYP-D3(BJ) against ωB97M-V": {"on_each_member's_sign": {"agree": 8, "disagree": 0}, "on_each_pair's_order": {"agree": 27, "disagree": 0, "too_close_to_tell": 1}, "mean_difference": -0.165, "mean_absolute_difference_as_percent_of_the_mean_size": 2.3, "mean_absolute_difference_in_changes_between_members_as_percent_of_their_mean_size": 12.4}, "CCSD(T) against ωB97M-V": {"on_each_member's_sign": {"agree": 7, "disagree": 0}, "on_each_pair's_order": {"agree": 21, "disagree": 0}, "mean_difference": -0.0729, "mean_absolute_difference_as_percent_of_the_mean_size": 1.0, "mean_absolute_difference_in_changes_between_members_as_percent_of_their_mean_size": 12.9}}}, {"quantity": "the adiabatic ionisation energy, in eV", "methods_and_checks": ["Single points in PySCF, in a triple-zeta basis with diffuse functions (quadruple zeta for CCSD(T)), on ωB97X-D3(BJ) structures, with a shared spin–orbit shift and, unless the value is vertical, zero-point energy. A member may never have been made. Each ion has the lowest form that any start reached. Other isomers weren't searched for, and may lie lower. The check that follows covers only the members that are marked as within it. On 23 measured adiabatic ionisation energies of transition metals' compounds (small oxides, carbonyls, Cp compounds and three monofluorides), ωB97M-V is off by a mean of 0.22 eV (2.9%), which passes the limit of 5% that was set beforehand, as do its trends."], "members": [{"member": "MoCpH2 (X = H)", "note": "MoCpH2⁺ has 1 new H–H contact at a bonding distance (0.88 Å). So this value isn't comparable with an intact ion's. ", "ωB97M-V": 6.64, "PBE0-D3(BJ)": 6.62, "r²SCAN-D4": 6.75, "B2GP-PLYP-D3(BJ)": 6.56, "CCSD(T)": 6.69}, {"member": "MoCpMe2 (X = Me)", "note": "The doublet of MoCpMe2 lies too close to its quartet to be sure of its spin. Its own record has more doubts.", "ωB97M-V": 6.22, "PBE0-D3(BJ)": 6.15, "r²SCAN-D4": 6.05, "B2GP-PLYP-D3(BJ)": 6.13, "CCSD(T)": 6.24}, {"member": "MoCpF2 (X = F)", "note": "The methods disagree on the spin of MoCpF2: the doublet is lower in ωB97M-V, by up to 0.04 eV. The relaxed MoCpF2 is taken as the quartet in every method. Its own record has more doubts.", "ωB97M-V": 7.09, "PBE0-D3(BJ)": 7.05, "r²SCAN-D4": 6.93, "B2GP-PLYP-D3(BJ)": 7.02, "CCSD(T)": 7.09}, {"member": "MoCpCl2 (X = Cl)", "ωB97M-V": 7.35, "PBE0-D3(BJ)": 7.22, "r²SCAN-D4": 7.11, "B2GP-PLYP-D3(BJ)": 7.11, "CCSD(T)": 7.26}, {"member": "MoCpBr2 (X = Br)", "ωB97M-V": 7.34, "PBE0-D3(BJ)": 7.17, "r²SCAN-D4": 7.05, "B2GP-PLYP-D3(BJ)": 7.03, "CCSD(T)": 7.21}, {"member": "MoCp(NH2)2 (X = NH2, amido)", "note": "The doublet of MoCp(NH2)2 lies too close to its quartet to be sure of its spin. Its own record has more doubts.", "ωB97M-V": 5.99, "PBE0-D3(BJ)": 5.88, "r²SCAN-D4": 5.81, "B2GP-PLYP-D3(BJ)": 5.79, "CCSD(T)": 5.89}, {"member": "MoCp(OH)2 (X = OH, hydroxo)", "note": "The methods disagree on the spin of MoCp(OH)2: the quartet is lower in PBE0-D3(BJ) and r²SCAN-D4, by up to 0.10 eV. The relaxed MoCp(OH)2 is taken as the doublet in every method. The methods disagree on the spin of MoCp(OH)2⁺: the triplet is lower in r²SCAN-D4, by up to 0.03 eV. The relaxed MoCp(OH)2⁺ is taken as the singlet in every method.", "ωB97M-V": 6.23, "PBE0-D3(BJ)": 6.24, "r²SCAN-D4": 6.2, "B2GP-PLYP-D3(BJ)": 6.08, "CCSD(T)": 6.18}, {"member": "MoCp(OMe)2 (X = OMe, methoxo)", "ωB97M-V": 5.75, "PBE0-D3(BJ)": 5.73, "r²SCAN-D4": 5.7, "B2GP-PLYP-D3(BJ)": 5.5}], "agreement": {"margin": 0.05, "all methods": {"on_each_member's_sign": {"agree": 8, "disagree": 0}, "on_each_pair's_order": {"agree": 25, "disagree": 1, "too_close_to_tell": 2}}, "PBE0-D3(BJ) against ωB97M-V": {"on_each_member's_sign": {"agree": 8, "disagree": 0}, "on_each_pair's_order": {"agree": 26, "disagree": 0, "too_close_to_tell": 2}, "mean_difference": -0.0687, "mean_absolute_difference_as_percent_of_the_mean_size": 1.1, "mean_absolute_difference_in_changes_between_members_as_percent_of_their_mean_size": 10.1}, "r²SCAN-D4 against ωB97M-V": {"on_each_member's_sign": {"agree": 8, "disagree": 0}, "on_each_pair's_order": {"agree": 26, "disagree": 0, "too_close_to_tell": 2}, "mean_difference": -0.126, "mean_absolute_difference_as_percent_of_the_mean_size": 2.3, "mean_absolute_difference_in_changes_between_members_as_percent_of_their_mean_size": 20.3}, "B2GP-PLYP-D3(BJ) against ωB97M-V": {"on_each_member's_sign": {"agree": 8, "disagree": 0}, "on_each_pair's_order": {"agree": 25, "disagree": 0, "too_close_to_tell": 3}, "mean_difference": -0.174, "mean_absolute_difference_as_percent_of_the_mean_size": 2.6, "mean_absolute_difference_in_changes_between_members_as_percent_of_their_mean_size": 14.4}, "CCSD(T) against ωB97M-V": {"on_each_member's_sign": {"agree": 7, "disagree": 0}, "on_each_pair's_order": {"agree": 19, "disagree": 0, "too_close_to_tell": 2}, "mean_difference": -0.0429, "mean_absolute_difference_as_percent_of_the_mean_size": 0.9, "mean_absolute_difference_in_changes_between_members_as_percent_of_their_mean_size": 12.1}}}, {"quantity": "the adiabatic electron affinity, in eV", "methods_and_checks": ["Single points in PySCF, in a triple-zeta basis with diffuse functions (quadruple zeta for CCSD(T)), on ωB97X-D3(BJ) structures, with a shared spin–orbit shift and, unless the value is vertical, zero-point energy. A member may never have been made. Each ion has the lowest form that any start reached. Other isomers weren't searched for, and may lie lower. The check that follows covers only the members that are marked as within it. On 36 measured adiabatic electron affinities of transition metals' compounds (mostly oxides and carbonyls, with only two halides), ωB97M-V is off by a mean of 0.20 eV (9.8%), which passes the limit of 12% that was set beforehand, as do its trends."], "members": [{"member": "MoCpH2 (X = H)", "ωB97M-V": 1.11, "PBE0-D3(BJ)": 1.07, "r²SCAN-D4": 1.13, "B2GP-PLYP-D3(BJ)": 1.04, "CCSD(T)": 1.16}, {"member": "MoCpMe2 (X = Me)", "note": "The doublet of MoCpMe2 lies too close to its quartet to be sure of its spin. Its own record has more doubts.", "ωB97M-V": 0.87, "PBE0-D3(BJ)": 0.66, "r²SCAN-D4": 0.68, "B2GP-PLYP-D3(BJ)": 0.85, "CCSD(T)": 0.92}, {"member": "MoCpF2 (X = F)", "note": "The methods disagree on the spin of MoCpF2: the doublet is lower in ωB97M-V, by up to 0.04 eV. The relaxed MoCpF2 is taken as the quartet in every method. ", "ωB97M-V": 1.33, "PBE0-D3(BJ)": 1.2, "r²SCAN-D4": 1.22, "B2GP-PLYP-D3(BJ)": 1.34, "CCSD(T)": 1.42}, {"member": "MoCpCl2 (X = Cl)", "ωB97M-V": 1.78, "PBE0-D3(BJ)": 1.62, "r²SCAN-D4": 1.62, "B2GP-PLYP-D3(BJ)": 1.77, "CCSD(T)": 1.82}, {"member": "MoCpBr2 (X = Br)", "ωB97M-V": 1.91, "PBE0-D3(BJ)": 1.74, "r²SCAN-D4": 1.72, "B2GP-PLYP-D3(BJ)": 1.87, "CCSD(T)": 1.94}, {"member": "MoCp(NH2)2 (X = NH2, amido)", "note": "The doublet of MoCp(NH2)2 lies too close to its quartet to be sure of its spin. Its own record has more doubts.", "ωB97M-V": 0.47, "PBE0-D3(BJ)": 0.31, "r²SCAN-D4": 0.32, "B2GP-PLYP-D3(BJ)": 0.48, "CCSD(T)": 0.55}, {"member": "MoCp(OH)2 (X = OH, hydroxo)", "note": "The methods disagree on the spin of MoCp(OH)2: the quartet is lower in PBE0-D3(BJ) and r²SCAN-D4, by up to 0.10 eV. The relaxed MoCp(OH)2 is taken as the doublet in every method.", "ωB97M-V": 0.78, "PBE0-D3(BJ)": 0.81, "r²SCAN-D4": 0.82, "B2GP-PLYP-D3(BJ)": 0.86, "CCSD(T)": 0.9}, {"member": "MoCp(OMe)2 (X = OMe, methoxo)", "ωB97M-V": 0.74, "PBE0-D3(BJ)": 0.74, "r²SCAN-D4": 0.75, "B2GP-PLYP-D3(BJ)": 0.74}], "agreement": {"margin": 0.05, "all methods": {"on_each_member's_sign": {"agree": 8, "disagree": 0}, "on_each_pair's_order": {"agree": 25, "disagree": 2, "too_close_to_tell": 1}}, "PBE0-D3(BJ) against ωB97M-V": {"on_each_member's_sign": {"agree": 8, "disagree": 0}, "on_each_pair's_order": {"agree": 25, "disagree": 2, "too_close_to_tell": 1}, "mean_difference": -0.105, "mean_absolute_difference_as_percent_of_the_mean_size": 10.0, "mean_absolute_difference_in_changes_between_members_as_percent_of_their_mean_size": 17.0}, "r²SCAN-D4 against ωB97M-V": {"on_each_member's_sign": {"agree": 8, "disagree": 0}, "on_each_pair's_order": {"agree": 25, "disagree": 2, "too_close_to_tell": 1}, "mean_difference": -0.0913, "mean_absolute_difference_as_percent_of_the_mean_size": 9.7, "mean_absolute_difference_in_changes_between_members_as_percent_of_their_mean_size": 18.7}, "B2GP-PLYP-D3(BJ) against ωB97M-V": {"on_each_member's_sign": {"agree": 8, "disagree": 0}, "on_each_pair's_order": {"agree": 26, "disagree": 0, "too_close_to_tell": 2}, "mean_difference": -0.005, "mean_absolute_difference_as_percent_of_the_mean_size": 2.7, "mean_absolute_difference_in_changes_between_members_as_percent_of_their_mean_size": 8.2}, "CCSD(T) against ωB97M-V": {"on_each_member's_sign": {"agree": 7, "disagree": 0}, "on_each_pair's_order": {"agree": 20, "disagree": 0, "too_close_to_tell": 1}, "mean_difference": 0.0657, "mean_absolute_difference_as_percent_of_the_mean_size": 5.6, "mean_absolute_difference_in_changes_between_members_as_percent_of_their_mean_size": 5.9}}}, {"quantity": "the peak of the total cross section for ionisation by electrons, in Å²", "methods_and_checks": ["The binary-encounter-Bethe (BEB) model, on PySCF's Hartree–Fock orbitals with its threshold moved to DFT's ionisation energy, or on G₀W₀'s levels from ωB97X-D3(BJ). Both have core potentials beyond Ne. On 1 measured peak cross section of a transition metal's compound, BEB on Hartree–Fock's levels is off by 0.30 Å² (2.0%), but that is too few to judge."], "members": [{"member": "MoCpH2 (X = H)", "BEB on Hartree–Fock's levels": 16.2, "BEB on G₀W₀'s levels": 18.7}, {"member": "MoCpMe2 (X = Me)", "note": "The doublet of MoCpMe2 lies too close to its quartet to be sure of its spin. ", "BEB on Hartree–Fock's levels": 22.0, "BEB on G₀W₀'s levels": 25.7}, {"member": "MoCpF2 (X = F)", "note": "The methods disagree on the spin of MoCpF2: the doublet is lower in ωB97M-V, by up to 0.04 eV. The relaxed MoCpF2 is taken as the quartet in every method. ", "BEB on Hartree–Fock's levels": 15.7, "BEB on G₀W₀'s levels": 18.8}, {"member": "MoCpCl2 (X = Cl)", "BEB on Hartree–Fock's levels": 20.8, "BEB on G₀W₀'s levels": 24.3}, {"member": "MoCpBr2 (X = Br)", "BEB on Hartree–Fock's levels": 22.6, "BEB on G₀W₀'s levels": 26.3}, {"member": "MoCp(NH2)2 (X = NH2, amido)", "note": "The doublet of MoCp(NH2)2 lies too close to its quartet to be sure of its spin. ", "BEB on Hartree–Fock's levels": 21.1, "BEB on G₀W₀'s levels": 25.1}, {"member": "MoCp(OH)2 (X = OH, hydroxo)", "note": "The methods disagree on the spin of MoCp(OH)2: the quartet is lower in PBE0-D3(BJ) and r²SCAN-D4, by up to 0.10 eV. The relaxed MoCp(OH)2 is taken as the doublet in every method.", "BEB on Hartree–Fock's levels": 19.0, "BEB on G₀W₀'s levels": 22.8}, {"member": "MoCp(OMe)2 (X = OMe, methoxo)", "BEB on Hartree–Fock's levels": 24.2, "BEB on G₀W₀'s levels": 29.0}], "agreement": {"BEB on G₀W₀'s levels against BEB on Hartree–Fock's levels": {"on_each_member's_sign": {"agree": 8, "disagree": 0}, "on_each_pair's_order": {"agree": 27, "disagree": 1}, "mean_difference": 3.64, "mean_absolute_difference_as_percent_of_the_mean_size": 18.0, "mean_absolute_difference_in_changes_between_members_as_percent_of_their_mean_size": 21.3}}}, {"quantity": "the mean static electronic polarisability, in Å³", "methods_and_checks": ["ωB97M-V without its VV10 term, in PySCF, with all electrons in x2c-TZVPPall and diffuse functions. The polarisability is the electronic part alone, from the dipole in small static fields. The check that follows covers only the members that are marked as within it. On 16 measured polarisabilities (of hydrides, halides, three metallocenes and OsO4), ωB97M-V is off by a mean of 0.31 Å³ (3.6%), which passes the limit of 6% that was set beforehand, as do its trends."], "members": [{"member": "MoCpH2 (X = H)", "ωB97M-V": 14.4}, {"member": "MoCpMe2 (X = Me)", "note": "The doublet of MoCpMe2 lies too close to its quartet to be sure of its spin. ", "ωB97M-V": 18.2}, {"member": "MoCpF2 (X = F)", "note": "The methods disagree on the spin of MoCpF2: the doublet is lower in ωB97M-V, by up to 0.04 eV. The relaxed MoCpF2 is taken as the quartet in every method. ", "ωB97M-V": 12.8}, {"member": "MoCpCl2 (X = Cl)", "ωB97M-V": 17.7}, {"member": "MoCpBr2 (X = Br)", "ωB97M-V": 20.3}, {"member": "MoCp(NH2)2 (X = NH2, amido)", "note": "The doublet of MoCp(NH2)2 lies too close to its quartet to be sure of its spin. ", "ωB97M-V": 17.1}, {"member": "MoCp(OH)2 (X = OH, hydroxo)", "note": "The methods disagree on the spin of MoCp(OH)2: the quartet is lower in PBE0-D3(BJ) and r²SCAN-D4, by up to 0.10 eV. The relaxed MoCp(OH)2 is taken as the doublet in every method.", "ωB97M-V": 14.8}, {"member": "MoCp(OMe)2 (X = OMe, methoxo)", "ωB97M-V": 19.2}]}]}